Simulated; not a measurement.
{"material": "TiN on InAlAs₂(001)", "family": "semiconductors under one contact", "design": {"semiconductor": "InAlAs2", "face": "(001)", "contact": "TiN"}, "name": "TiN on InAlAs₂(001)", "semiconductor": "InAlAs2", "semiconductor_face": "(001)", "contact": "TiN", "contact_structure": "rock salt", "contact_space_group": "Fm-3m", "spin": "none, so any magnetic order is left out", "terminating_element": null, "segregated_element": null, "method": "Periodic cells of alternating semiconductor and contact, each with two interfaces and its own orientation of the contact, which takes the strain. The learned potential PET-MAD chose each cell's endings and arrangement. Our DFT code then relaxed all but the semiconductor's middle in r²SCAN (PAW, 480 eV). A barrier joins r²SCAN's Fermi level to the bulk's HSE06 band edges through the electrostatic potential in that middle, with spin–orbit coupling in the valence edge. It and the interface energy are means of the cell's two interfaces. The interface energy is against the bulk semiconductor and the strained contact, whose strain energy is the learned potential's, at the chemical potentials given, and against the pure element for any added atoms. A relaxation has settled once its forces are under 0.12 eV/Å and the next step promises under 0.03 eV, or once they are under 0.35 eV/Å and two steps have gained under 0.03 eV.", "check_against_measurements": {"summary": "The calculated electron barriers were compared with 84 published values, for cleanly laid metals and a few silicides on 16 semiconductors, and their difference between two semiconductors under one contact was 0.42 eV off (root mean square), or 0.38 eV without two partly finished cases. Diamond, SiC, GaN and ZnO were then set aside, as their barriers had been 0.6 to 1.2 eV off in separate checks of changing the contact, and on the other eleven it was 0.30 eV off, against 0.58 eV for predicting none, with barriers that were 0.16 eV too low on average, and nearly 0.4 eV on ZnS, ZnTe and CdTe. The difference between two contacts on one III–V crystal was worse than predicting none, and so was that between two nitrides or other such compounds on Si or Ge. On Ge, counting a later comparison, six of the seven contacts that were calculated under 0.35 eV measure 0.49 to 0.60. The ordered alloys, InAs, GaSb, AlSb, AlP, BP, BAs, BeTe, CdSe, the polar faces of CdS, compound contacts on any of these but Si and Ge, hole barriers, interface energies and the effect of changing the face are unchecked.", "properties": {"electron barrier": {"bar": "missed, with an error in a change of 0.42 eV, against a bar of 0.40 and 1.50 for predicting no change, once two partly finished cases are counted", "least_change_taken_as_resolved": "0.45 eV"}}, "failed": {"a barrier's change between two contacts on one III–V crystal": "an error in a change of 0.22 eV, against a bar of 0.40 and 0.17 for predicting no change", "a barrier's change between two nitrides or other such compounds on Si or Ge": "an error in a change of 0.36 eV, against a bar of 0.40 and 0.26 for predicting no change"}}, "notes": ["arsenic's chemical potential is against its layers as r²SCAN relaxed them, which lie much further apart than in grey arsenic", "every interface is clean and at 0 K; the search lets the outer 3 to 4 Å of each crystal mix, which for a reactive metal can take up most or all of the contact, as that may be only 11 Å thick", "the search is short and can miss the lowest arrangement, and the barriers have no image lowering or band bending", "the k-mesh is shifted to leave out the zone's centre, so states at a band's very edge aren't sampled; a negative barrier means that the Fermi level lies in the band, and its size is rough", "VASP supplied the band edges' small steps from the k-mesh to the true extrema, and the spin–orbit shift", "InAlAs₂ is an ordered crystal, which stands for the alloy with equal parts"], "caution": "Some of these results are doubtful; see the notes after them.", "electron_barrier_eV": 0.79, "hole_barrier_eV": 0.58, "hse06_band_gap_eV": 1.36, "interface_energy_J_per_m2": 1.27, "values_are": "means over the cells", "cells_without_a_result": 0, "barrier_standard_error_eV": 0.1, "barrier_standard_error_is": "from the 0.14 eV by which such a contact's cells usually scatter", "chemical_potentials_against_the_elements_eV": {"In": -0.66, "Al": -0.66, "As": -0.33, "Ti": -1.95, "N": -1.95}, "cells": [{"contact_face": "(100)", "contact_strains_percent": [-1.8, -1.8], "area_angstrom2": 69.1, "formula": "Al19As37In16N56Ti56", "electron_barrier_eV": 0.83, "hole_barrier_eV": 0.53, "interface_energy_J_per_m2": 1.26, "k_mesh": [4, 4, 1], "largest_force_eV_per_angstrom": 0.073, "relaxation_settled": true, "thickest_mixed_layer_angstrom": 0.0, "contact_atoms": 112, "contact_atoms_over_3.6_angstrom_from_the_semiconductors": 84, "structure_from_the_learned_potential": {"lattice_angstrom": [[8.311, 0.0, 0.0], [0.0, 8.311, 0.0], [-2.401, -2.095, 42.148]], "species": ["N", "N", "N", "N", "N", "N", "N", "Ti", "Ti", "N", "Ti", "Ti", "Ti", "Ti", "Ti", "Ti", "Ti", "Ti", "Ti", "Ti", "N", "N", "N", "N", "Ti", "Ti", "Ti", "Ti", "N", "N", "N", "N", "Al", "Al", "As", "As", "As", "As", "In", "In", "In", "In", "As", "As", "As", "As", "Al", "Al", "Al", "Al", "As", "As", "As", "As", "In", "In", "In", "In", "As", "As", "As", "As", "Al", "Al", "Al", "Al", "As", "As", "As", "As", "In", "In", "In", "In", "As", "As", "As", "As", "Al", "Al", "Al", "Al", "As", "As", "As", "As", "In", "In", "In", "In", "As", "As", "As", "As", "Al", "Al", "Al", "Al", "As", "As", "As", "As", "As", "Al", "N", "N", "N", "N", "N", "N", "N", "Ti", "Ti", "Ti", "Ti", "N", "Ti", "Ti", "Ti", "Ti", "Ti", "Ti", "Ti", "Ti", "Ti", "Ti", "Ti", "N", "N", "Ti", "N", "N", "N", "N", "N", "N", "N", "N", "N", "N", "N", "N", "N", "N", "Ti", "Ti", "Ti", "Ti", "Ti", "Ti", "Ti", "Ti", "N", "N", "N", "N", "N", "N", "N", "N", "Ti", "Ti", "Ti", "Ti", "Ti", "Ti", "Ti", "Ti", "N", "N", "N", "N", "N", "N", "N", "N", "Ti", "Ti", "Ti", "Ti", "Ti", "Ti", "Ti", "Ti"], "cartesian_positions_angstrom": [[4.152, 6.241, -15.404], [-0.004, 6.24, -15.358], [-0.004, 2.084, -15.342], [6.227, 4.162, -15.325], [6.227, 0.008, -15.325], [2.077, 4.162, -15.324], [2.077, 0.008, -15.324], [-0.006, 4.16, -15.381], [-0.006, 0.011, -15.381], [4.152, 2.084, -15.316], [6.218, 6.241, -15.376], [2.084, 6.241, -15.376], [2.078, 2.086, -15.358], [6.224, 2.086, -15.359], [4.151, 4.171, -15.337], [4.15, 0.002, -15.337], [4.153, 6.241, -13.369], [8.307, 6.24, -13.342], [-0.005, 2.085, -13.327], [4.152, 2.085, -13.297], [6.255, 6.242, -13.252], [2.05, 6.242, -13.251], [-0.002, 4.166, -13.238], [-0.003, 0.008, -13.238], [6.28, 0.008, -13.176], [6.279, 4.162, -13.177], [2.025, 0.008, -13.176], [2.026, 4.163, -13.176], [2.067, 2.087, -13.205], [6.238, 2.086, -13.206], [4.152, 8.31, -13.118], [4.152, 4.174, -13.117], [4.156, 4.796, -11.129], [4.155, 7.688, -11.132], [1.904, 4.147, -10.472], [1.901, 0.019, -10.472], [6.409, 4.148, -10.474], [6.411, 0.02, -10.473], [6.29, 6.24, -8.873], [2.024, 6.238, -8.872], [2.077, 2.083, -8.87], [6.236, 2.085, -8.87], [0.0, 6.234, -7.21], [0.001, 2.078, -7.243], [4.158, 6.235, -7.287], [4.158, 2.079, -7.253], [0.0, 0.0, -5.901], [0.0, 4.156, -5.901], [4.156, 8.311, -5.901], [4.156, 4.156, -5.901], [6.233, 0.0, -4.554], [6.233, 4.156, -4.554], [2.078, 0.0, -4.554], [2.078, 4.156, -4.554], [6.233, 6.233, -2.951], [6.233, 2.078, -2.951], [2.078, 6.233, -2.951], [2.078, 2.078, -2.951], [0.0, 6.233, -1.348], [0.0, 2.078, -1.348], [4.156, 6.233, -1.348], [4.156, 2.078, -1.348], [0.0, 0.0, 0.0], [0.0, 4.156, 0.0], [4.156, 8.311, 0.0], [4.156, 4.156, 0.0], [6.233, 0.0, 1.348], [6.233, 4.156, 1.348], [2.078, 0.0, 1.348], [2.078, 4.156, 1.348], [6.233, 6.233, 2.951], [6.233, 2.078, 2.951], [2.078, 6.233, 2.951], [2.078, 2.078, 2.951], [0.0, 6.233, 4.554], [0.0, 2.078, 4.554], [4.156, 6.233, 4.554], [4.156, 2.078, 4.554], [0.0, 0.0, 5.901], [0.0, 4.156, 5.901], [4.156, 8.311, 5.901], [4.156, 4.156, 5.901], [6.225, -0.007, 7.253], [6.225, 4.149, 7.253], [2.085, 0.011, 7.248], [2.085, 4.133, 7.249], [2.056, 6.228, 8.82], [6.223, 6.227, 8.861], [6.196, 2.071, 8.859], [2.104, 2.071, 8.883], [8.295, 2.061, 10.416], [0.005, 6.221, 10.432], [4.126, 6.225, 10.465], [4.165, 2.069, 10.542], [8.313, 4.103, 11.807], [8.308, 0.022, 11.814], [4.106, 8.259, 11.872], [4.11, 4.189, 11.872], [2.029, 3.972, 13.272], [2.026, 0.151, 13.272], [6.215, 4.057, 13.273], [6.208, 0.068, 13.278], [7.264, 6.219, 13.627], [1.508, 6.216, 13.938], [1.737, 6.22, 15.936], [3.842, 4.139, 16.086], [3.841, 8.302, 16.087], [5.904, 2.066, 16.095], [1.749, 2.065, 16.102], [7.987, 4.127, 16.108], [7.987, 0.003, 16.108], [1.763, 0.042, 16.076], [1.763, 4.087, 16.077], [5.91, 4.119, 16.101], [5.909, 0.009, 16.105], [5.856, 6.22, 16.156], [7.917, 6.221, 16.161], [3.841, 2.063, 16.223], [7.967, 2.064, 16.228], [3.861, 6.218, 16.237], [1.725, 6.22, 18.206], [7.987, 4.154, 18.249], [7.987, 8.285, 18.251], [3.823, 8.297, 18.256], [3.823, 4.142, 18.254], [1.748, 2.064, 18.257], [5.903, 2.064, 18.272], [1.75, 8.294, 18.203], [1.75, 4.146, 18.201], [5.904, 6.22, 18.276], [5.905, 4.14, 18.219], [5.905, 8.299, 18.222], [3.827, 2.063, 18.232], [3.813, 6.219, 18.234], [7.982, 2.064, 18.236], [7.974, 6.219, 18.251], [1.749, 2.064, 20.398], [7.983, 8.298, 20.399], [1.747, 6.221, 20.369], [7.982, 4.143, 20.394], [5.904, 2.064, 20.402], [3.825, 8.298, 20.398], [5.902, 6.221, 20.405], [3.825, 4.143, 20.393], [5.902, 4.142, 20.357], [3.825, 2.065, 20.346], [5.902, 8.301, 20.358], [3.824, 6.222, 20.345], [1.747, 4.141, 20.342], [7.981, 2.065, 20.35], [1.747, 8.301, 20.345], [7.978, 6.221, 20.356], [7.984, 2.065, 22.515], [5.905, 8.299, 22.522], [7.985, 6.222, 22.516], [5.905, 4.143, 22.517], [3.826, 2.065, 22.513], [1.75, 8.298, 22.524], [3.824, 6.222, 22.512], [1.75, 4.144, 22.506], [3.824, 4.145, 22.514], [1.748, 2.066, 22.52], [3.824, 8.299, 22.522], [1.748, 6.222, 22.516], [7.984, 4.145, 22.516], [5.904, 2.066, 22.52], [7.984, 8.299, 22.524], [5.903, 6.222, 22.521], [5.905, 2.067, 24.634], [3.826, 8.3, 24.644], [5.905, 6.223, 24.635], [3.828, 4.144, 24.629], [1.75, 2.065, 24.656], [7.985, 8.3, 24.645], [1.75, 6.224, 24.653], [7.983, 4.144, 24.63], [1.749, 4.145, 24.673], [7.98, 2.065, 24.681], [1.749, 8.301, 24.706], [7.98, 6.226, 24.68], [5.904, 4.145, 24.68], [3.829, 2.065, 24.681], [5.904, 8.301, 24.693], [3.829, 6.225, 24.679]]}, "structure_relaxed_in_r2scan": {"lattice_angstrom": [[8.311, 0.0, 0.0], [0.0, 8.311, 0.0], [-2.407, -2.09, 42.234]], "species": ["N", "N", "N", "N", "N", "N", "N", "Ti", "Ti", "N", "Ti", "Ti", "Ti", "Ti", "Ti", "Ti", "Ti", "Ti", "Ti", "Ti", "N", "N", "N", "N", "Ti", "Ti", "Ti", "Ti", "N", "N", "N", "N", "Al", "Al", "As", "As", "As", "As", "In", "In", "In", "In", "As", "As", "As", "As", "Al", "Al", "Al", "Al", "As", "As", "As", "As", "In", "In", "In", "In", "As", "As", "As", "As", "Al", "Al", "Al", "Al", "As", "As", "As", "As", "In", "In", "In", "In", "As", "As", "As", "As", "Al", "Al", "Al", "Al", "As", "As", "As", "As", "In", "In", "In", "In", "As", "As", "As", "As", "Al", "Al", "Al", "Al", "As", "As", "As", "As", "As", "Al", "N", "N", "N", "N", "N", "N", "N", "Ti", "Ti", "Ti", "Ti", "N", "Ti", "Ti", "Ti", "Ti", "Ti", "Ti", "Ti", "Ti", "Ti", "Ti", "Ti", "N", "N", "Ti", "N", "N", "N", "N", "N", "N", "N", "N", "N", "N", "N", "N", "N", "N", "Ti", "Ti", "Ti", "Ti", "Ti", "Ti", "Ti", "Ti", "N", "N", "N", "N", "N", "N", "N", "N", "Ti", "Ti", "Ti", "Ti", "Ti", "Ti", "Ti", "Ti", "N", "N", "N", "N", "N", "N", "N", "N", "Ti", "Ti", "Ti", "Ti", "Ti", "Ti", "Ti", "Ti"], "cartesian_positions_angstrom": [[4.155, 6.236, -15.421], [-0.002, 6.236, -15.398], [-0.002, 2.081, -15.39], [6.232, 4.157, -15.376], [6.232, 0.004, -15.377], [2.078, 4.157, -15.377], [2.077, 0.004, -15.376], [-0.002, 4.163, -15.383], [-0.001, -0.001, -15.384], [4.155, 2.081, -15.359], [6.212, 6.236, -15.374], [2.097, 6.235, -15.375], [2.094, 2.082, -15.359], [6.215, 2.081, -15.358], [4.155, 4.17, -15.323], [4.154, -0.009, -15.326], [4.153, 6.236, -13.348], [8.31, 6.237, -13.341], [-0.001, 2.08, -13.327], [4.154, 2.08, -13.294], [6.251, 6.237, -13.264], [2.058, 6.236, -13.264], [-0.001, 4.16, -13.255], [-0.002, 0.001, -13.256], [6.305, 0.01, -13.203], [6.305, 4.15, -13.206], [2.004, 0.01, -13.203], [2.004, 4.151, -13.202], [2.072, 2.081, -13.224], [6.236, 2.08, -13.224], [4.154, 8.302, -13.122], [4.154, 4.17, -13.121], [4.156, 4.726, -11.119], [4.155, 7.743, -11.118], [1.901, 4.145, -10.472], [1.9, 0.013, -10.472], [6.41, 4.146, -10.473], [6.409, 0.014, -10.472], [6.296, 6.234, -8.874], [2.015, 6.235, -8.873], [2.091, 2.079, -8.877], [6.219, 2.08, -8.878], [-0.0, 6.234, -7.217], [-0.001, 2.078, -7.264], [4.155, 6.234, -7.296], [4.155, 2.078, -7.256], [0.0, 0.0, -5.901], [0.0, 4.156, -5.901], [4.156, 8.311, -5.901], [4.156, 4.156, -5.901], [6.233, 0.0, -4.554], [6.233, 4.156, -4.554], [2.078, 0.0, -4.554], [2.078, 4.156, -4.554], [6.233, 6.233, -2.951], [6.233, 2.078, -2.951], [2.078, 6.233, -2.951], [2.078, 2.078, -2.951], [0.0, 6.233, -1.348], [0.0, 2.078, -1.348], [4.156, 6.233, -1.348], [4.156, 2.078, -1.348], [0.0, 0.0, 0.0], [0.0, 4.156, 0.0], [4.156, 8.311, 0.0], [4.156, 4.156, 0.0], [6.233, 0.0, 1.348], [6.233, 4.156, 1.348], [2.078, 0.0, 1.348], [2.078, 4.156, 1.348], [6.233, 6.233, 2.951], [6.233, 2.078, 2.951], [2.078, 6.233, 2.951], [2.078, 2.078, 2.951], [0.0, 6.233, 4.554], [0.0, 2.078, 4.554], [4.156, 6.233, 4.554], [4.156, 2.078, 4.554], [0.0, 0.0, 5.901], [0.0, 4.156, 5.901], [4.156, 8.311, 5.901], [4.156, 4.156, 5.901], [6.224, 0.004, 7.258], [6.224, 4.149, 7.258], [2.087, 0.016, 7.255], [2.086, 4.138, 7.255], [2.068, 6.232, 8.823], [6.226, 6.232, 8.85], [6.202, 2.076, 8.869], [2.102, 2.076, 8.887], [8.3, 2.074, 10.428], [0.002, 6.23, 10.42], [4.135, 6.23, 10.467], [4.163, 2.073, 10.543], [8.307, 4.125, 11.815], [8.309, 0.023, 11.816], [4.111, 8.264, 11.879], [4.11, 4.194, 11.878], [2.031, 3.973, 13.263], [2.031, 0.171, 13.265], [6.208, 4.067, 13.282], [6.21, 0.079, 13.284], [7.309, 6.228, 13.601], [1.526, 6.227, 13.923], [1.744, 6.225, 15.918], [3.839, 4.147, 16.088], [3.839, 8.302, 16.088], [5.906, 2.069, 16.094], [1.75, 2.07, 16.102], [7.984, 4.134, 16.102], [7.984, 0.004, 16.103], [1.765, 0.057, 16.066], [1.764, 4.082, 16.063], [5.908, 4.097, 16.075], [5.908, 0.041, 16.077], [5.864, 6.224, 16.171], [7.909, 6.225, 16.145], [3.84, 2.069, 16.185], [7.967, 2.069, 16.186], [3.869, 6.225, 16.197], [1.717, 6.225, 18.164], [7.993, 4.168, 18.219], [7.993, 8.281, 18.22], [3.821, 8.291, 18.22], [3.82, 4.158, 18.219], [1.741, 2.069, 18.228], [5.911, 2.069, 18.237], [1.75, 8.301, 18.227], [1.751, 4.149, 18.226], [5.923, 6.225, 18.244], [5.902, 4.143, 18.243], [5.903, 8.306, 18.243], [3.828, 2.069, 18.248], [3.823, 6.225, 18.238], [7.983, 2.069, 18.247], [7.976, 6.225, 18.26], [1.749, 2.068, 20.389], [7.981, 8.304, 20.395], [1.751, 6.226, 20.37], [7.98, 4.144, 20.392], [5.905, 2.069, 20.391], [3.826, 8.303, 20.389], [5.902, 6.224, 20.395], [3.828, 4.146, 20.387], [5.899, 4.14, 20.426], [3.831, 2.069, 20.419], [5.899, 8.308, 20.423], [3.824, 6.224, 20.422], [1.753, 4.14, 20.412], [7.978, 2.068, 20.42], [1.754, 8.309, 20.405], [7.982, 6.225, 20.406], [7.984, 2.069, 22.538], [5.904, 8.302, 22.557], [7.986, 6.224, 22.54], [5.904, 4.146, 22.556], [3.822, 2.069, 22.538], [1.747, 8.3, 22.558], [3.821, 6.224, 22.536], [1.747, 4.149, 22.545], [3.814, 4.15, 22.546], [1.747, 2.072, 22.539], [3.819, 8.298, 22.549], [1.749, 6.221, 22.546], [7.993, 4.152, 22.548], [5.905, 2.068, 22.543], [7.989, 8.297, 22.552], [5.903, 6.226, 22.546], [5.903, 2.069, 24.697], [3.826, 8.302, 24.706], [5.904, 6.224, 24.699], [3.829, 4.146, 24.696], [1.748, 2.064, 24.719], [7.981, 8.302, 24.707], [1.747, 6.228, 24.716], [7.977, 4.146, 24.696], [1.748, 4.143, 24.665], [7.975, 2.061, 24.676], [1.748, 8.305, 24.683], [7.974, 6.231, 24.684], [5.902, 4.145, 24.67], [3.832, 2.061, 24.68], [5.903, 8.303, 24.667], [3.833, 6.231, 24.674]]}}, {"contact_face": "(100)", "contact_strains_percent": [-1.8, -1.8], "area_angstrom2": 86.3, "formula": "Al25As50In20N70Ti70", "electron_barrier_eV": 0.74, "hole_barrier_eV": 0.62, "interface_energy_J_per_m2": 1.29, "k_mesh": [4, 4, 1], "largest_force_eV_per_angstrom": 0.056, "relaxation_settled": true, "thickest_mixed_layer_angstrom": 0.0, "contact_atoms": 140, "contact_atoms_over_3.6_angstrom_from_the_semiconductors": 104, "structure_from_the_learned_potential": {"lattice_angstrom": [[4.156, 8.311, 0.0], [-8.311, 4.156, 0.0], [-0.415, 3.308, 44.436]], "species": ["N", "N", "N", "N", "Ti", "Ti", "N", "N", "Ti", "Ti", "Ti", "Ti", "Ti", "Ti", "N", "N", "N", "N", "Ti", "Ti", "Ti", "Ti", "Ti", "Ti", "N", "N", "N", "N", "N", "N", "Ti", "Ti", "Ti", "Ti", "N", "N", "Ti", "Ti", "N", "N", "As", "As", "As", "As", "As", "Al", "Al", "Al", "Al", "Al", "As", "As", "As", "As", "As", "In", "In", "In", "In", "In", "As", "As", "As", "As", "As", "Al", "Al", "Al", "Al", "Al", "As", "As", "As", "As", "As", "In", "In", "In", "In", "In", "As", "As", "As", "As", "As", "Al", "Al", "Al", "Al", "Al", "As", "As", "As", "As", "As", "In", "In", "In", "In", "In", "As", "As", "As", "As", "As", "Al", "Al", "Al", "Al", "Al", "As", "As", "As", "As", "As", "In", "In", "In", "In", "In", "As", "As", "As", "As", "As", "Al", "Al", "Al", "Al", "Al", "As", "As", "As", "As", "As", "N", "N", "Ti", "Ti", "N", "N", "Ti", "Ti", "Ti", "Ti", "N", "N", "N", "N", "N", "N", "Ti", "Ti", "Ti", "Ti", "Ti", "Ti", "N", "N", "N", "N", "Ti", "Ti", "Ti", "Ti", "Ti", "N", "N", "Ti", "Ti", "Ti", "N", "N", "N", "N", "N", "N", "N", "N", "N", "N", "N", "N", "N", "N", "Ti", "Ti", "Ti", "Ti", "Ti", "Ti", "Ti", "Ti", "Ti", "Ti", "N", "N", "N", "N", "N", "N", "N", "N", "N", "N", "Ti", "Ti", "Ti", "Ti", "Ti", "Ti", "Ti", "Ti", "Ti", "Ti", "N", "N", "N", "N", "N", "N", "N", "N", "N", "N", "Ti", "Ti", "Ti", "Ti", "Ti", "Ti", "Ti", "Ti", "Ti", "Ti"], "cartesian_positions_angstrom": [[-2.285, 8.934, -17.96], [-6.028, 3.544, -17.959], [0.619, 8.521, -17.938], [3.537, 8.113, -17.94], [-3.548, 10.597, -17.994], [-0.612, 10.195, -17.994], [-5.202, 9.357, -17.906], [-3.111, 3.121, -17.903], [1.856, 6.847, -17.967], [-1.861, 1.478, -17.966], [-3.971, 7.687, -17.957], [-4.345, 4.794, -17.956], [-1.052, 7.245, -17.952], [-7.263, 5.237, -17.951], [0.205, 5.607, -17.878], [-2.707, 6.028, -17.881], [-0.206, 2.714, -17.877], [-5.605, 6.449, -17.88], [-1.454, 4.372, -17.904], [1.45, 3.953, -17.904], [-2.289, 8.947, -15.971], [-6.026, 3.53, -15.971], [0.614, 8.527, -15.923], [3.54, 8.109, -15.924], [1.866, 6.896, -15.86], [-1.868, 1.428, -15.86], [-4.367, 4.728, -15.838], [-3.947, 7.752, -15.84], [-3.499, 10.614, -15.833], [-0.659, 10.178, -15.831], [-5.188, 9.396, -15.78], [-3.127, 3.084, -15.777], [0.203, 5.635, -15.738], [-0.206, 2.689, -15.736], [-1.066, 7.296, -15.758], [-7.246, 5.185, -15.754], [-2.725, 6.04, -15.714], [-5.584, 6.439, -15.71], [-1.47, 4.375, -15.69], [1.469, 3.95, -15.69], [-4.106, 6.241, -13.332], [-5.126, 10.289, -13.125], [-3.201, 2.195, -13.124], [0.653, 6.152, -13.055], [-0.678, 2.179, -13.054], [-4.277, 8.231, -11.887], [-4.031, 4.252, -11.878], [3.911, 8.292, -11.844], [0.234, 8.347, -11.838], [-0.005, 4.164, -11.653], [-6.28, 4.094, -10.698], [-2.04, 8.39, -10.69], [-6.226, 8.16, -10.358], [-2.087, 4.311, -10.346], [2.076, 8.314, -10.235], [-2.078, 10.398, -8.978], [-6.24, 6.051, -8.869], [-2.072, 6.427, -8.866], [2.086, 6.129, -8.794], [-2.088, 2.184, -8.789], [-4.21, 2.092, -7.262], [-4.156, 6.234, -7.259], [-4.103, 10.377, -7.263], [0.017, 2.066, -7.232], [-0.015, 6.246, -7.233], [-4.156, 4.156, -5.901], [-4.156, 8.311, -5.901], [0.0, 0.0, -5.901], [0.0, 4.156, -5.901], [0.0, 8.311, -5.901], [-6.233, 4.156, -4.554], [-6.233, 8.311, -4.554], [2.078, 8.311, -4.554], [-2.078, 4.156, -4.554], [-2.078, 8.311, -4.554], [-2.078, 10.389, -2.951], [-6.233, 6.233, -2.951], [2.078, 6.233, -2.951], [-2.078, 2.078, -2.951], [-2.078, 6.233, -2.951], [-4.156, 2.078, -1.348], [-4.156, 6.233, -1.348], [-4.156, 10.389, -1.348], [0.0, 2.078, -1.348], [0.0, 6.233, -1.348], [-4.156, 4.156, 0.0], [-4.156, 8.311, 0.0], [0.0, 0.0, 0.0], [0.0, 4.156, 0.0], [0.0, 8.311, 0.0], [-6.233, 4.156, 1.348], [-6.233, 8.311, 1.348], [2.078, 8.311, 1.348], [-2.078, 4.156, 1.348], [-2.078, 8.311, 1.348], [-2.078, 10.389, 2.951], [-6.233, 6.233, 2.951], [2.078, 6.233, 2.951], [-2.078, 2.078, 2.951], [-2.078, 6.233, 2.951], [-4.156, 2.078, 4.554], [-4.156, 6.233, 4.554], [-4.156, 10.389, 4.554], [0.0, 2.078, 4.554], [0.0, 6.233, 4.554], [-4.156, 4.156, 5.901], [-4.156, 8.311, 5.901], [0.0, 0.0, 5.901], [0.0, 4.156, 5.901], [0.0, 8.311, 5.901], [-6.223, 4.164, 7.232], [-6.233, 8.306, 7.261], [2.066, 8.29, 7.231], [-2.065, 4.204, 7.263], [-2.091, 8.252, 7.264], [-1.969, 2.081, 8.789], [-2.186, 10.375, 8.791], [-6.047, 6.218, 8.864], [1.89, 6.236, 8.865], [-2.079, 6.227, 8.977], [0.002, 10.379, 10.231], [0.155, 2.078, 10.353], [-4.311, 10.368, 10.353], [-4.086, 6.181, 10.694], [-0.07, 6.271, 10.694], [4.155, 8.3, 11.652], [-4.131, 3.903, 11.838], [-0.028, 8.544, 11.84], [0.09, 4.026, 11.882], [-4.251, 8.421, 11.884], [2.173, 8.976, 13.057], [-6.326, 3.465, 13.056], [-1.97, 3.184, 13.127], [-2.188, 9.255, 13.13], [2.075, 4.146, 13.34], [-4.371, 10.986, 15.699], [0.211, 1.458, 15.697], [2.274, 5.575, 15.721], [-6.436, 6.87, 15.722], [1.02, 7.235, 15.762], [-5.181, 5.21, 15.762], [2.679, 8.506, 15.746], [-6.84, 3.939, 15.746], [-1.082, 3.116, 15.79], [-3.08, 9.329, 15.791], [-2.298, 4.802, 15.838], [-1.862, 7.643, 15.843], [0.564, 4.355, 15.844], [-4.725, 8.089, 15.847], [-2.736, 1.856, 15.867], [-1.425, 10.588, 15.869], [-0.214, 8.914, 15.931], [-3.949, 3.529, 15.93], [-0.633, 6.012, 15.983], [-3.528, 6.43, 15.981], [0.205, 1.441, 17.907], [-4.37, 11.003, 17.909], [2.286, 5.593, 17.888], [-6.446, 6.85, 17.886], [2.707, 8.505, 17.886], [-6.867, 3.938, 17.884], [1.07, 7.251, 17.96], [0.627, 4.332, 17.964], [-5.234, 5.193, 17.958], [-4.79, 8.112, 17.965], [-2.689, 1.848, 17.976], [-1.042, 3.098, 17.911], [-3.118, 9.345, 17.914], [-1.475, 10.596, 17.977], [-1.88, 7.69, 18.005], [-2.283, 4.753, 18.002], [-0.206, 8.917, 17.948], [-3.954, 3.524, 17.945], [-0.619, 6.015, 17.968], [-3.541, 6.427, 17.966], [-1.459, 10.586, 20.11], [-1.872, 7.677, 20.125], [-2.288, 4.766, 20.118], [-2.702, 1.856, 20.108], [-4.366, 11.001, 20.078], [-4.783, 8.094, 20.103], [-5.201, 5.183, 20.094], [1.04, 7.259, 20.104], [0.623, 4.35, 20.103], [0.206, 1.441, 20.073], [2.283, 5.6, 20.049], [-6.447, 6.847, 20.045], [-6.864, 3.938, 20.032], [-3.122, 9.343, 20.056], [-0.624, 6.014, 20.068], [-1.042, 3.102, 20.053], [2.7, 8.506, 20.034], [-3.539, 6.432, 20.066], [-3.953, 3.522, 20.06], [-0.21, 8.923, 20.064], [-3.118, 9.339, 22.226], [-3.534, 6.43, 22.228], [-3.95, 3.519, 22.222], [-0.208, 8.921, 22.236], [2.284, 5.6, 22.221], [-6.443, 6.845, 22.21], [-6.86, 3.935, 22.205], [-0.623, 6.016, 22.238], [-1.039, 3.105, 22.216], [2.701, 8.506, 22.212], [0.622, 4.355, 22.224], [0.205, 1.444, 22.21], [-4.367, 11.001, 22.217], [-4.782, 8.095, 22.224], [-2.288, 4.769, 22.228], [-2.702, 1.858, 22.223], [1.038, 7.262, 22.23], [-5.198, 5.184, 22.216], [-1.458, 10.584, 22.226], [-1.872, 7.679, 22.237], [-4.779, 8.095, 24.341], [-5.195, 5.184, 24.324], [-1.457, 10.582, 24.346], [-1.87, 7.678, 24.369], [0.624, 4.356, 24.345], [0.206, 1.443, 24.32], [-4.366, 11.0, 24.336], [-2.284, 4.77, 24.339], [-2.703, 1.857, 24.336], [1.038, 7.261, 24.365], [-1.04, 3.109, 24.386], [2.695, 8.508, 24.39], [2.284, 5.603, 24.398], [-6.442, 6.85, 24.38], [-3.95, 3.521, 24.387], [-0.212, 8.922, 24.415], [-0.623, 6.02, 24.415], [-6.861, 3.935, 24.379], [-3.12, 9.339, 24.399], [-3.531, 6.434, 24.394]]}, "structure_relaxed_in_r2scan": {"lattice_angstrom": [[4.156, 8.311, 0.0], [-8.311, 4.156, 0.0], [-0.415, 3.312, 44.356]], "species": ["N", "N", "N", "N", "Ti", "Ti", "N", "N", "Ti", "Ti", "Ti", "Ti", "Ti", "Ti", "N", "N", "N", "N", "Ti", "Ti", "Ti", "Ti", "Ti", "Ti", "N", "N", "N", "N", "N", "N", "Ti", "Ti", "Ti", "Ti", "N", "N", "Ti", "Ti", "N", "N", "As", "As", "As", "As", "As", "Al", "Al", "Al", "Al", "Al", "As", "As", "As", "As", "As", "In", "In", "In", "In", "In", "As", "As", "As", "As", "As", "Al", "Al", "Al", "Al", "Al", "As", "As", "As", "As", "As", "In", "In", "In", "In", "In", "As", "As", "As", "As", "As", "Al", "Al", "Al", "Al", "Al", "As", "As", "As", "As", "As", "In", "In", "In", "In", "In", "As", "As", "As", "As", "As", "Al", "Al", "Al", "Al", "Al", "As", "As", "As", "As", "As", "In", "In", "In", "In", "In", "As", "As", "As", "As", "As", "Al", "Al", "Al", "Al", "Al", "As", "As", "As", "As", "As", "N", "N", "Ti", "Ti", "N", "N", "Ti", "Ti", "Ti", "Ti", "N", "N", "N", "N", "N", "N", "Ti", "Ti", "Ti", "Ti", "Ti", "Ti", "N", "N", "N", "N", "Ti", "Ti", "Ti", "Ti", "Ti", "N", "N", "Ti", "Ti", "Ti", "N", "N", "N", "N", "N", "N", "N", "N", "N", "N", "N", "N", "N", "N", "Ti", "Ti", "Ti", "Ti", "Ti", "Ti", "Ti", "Ti", "Ti", "Ti", "N", "N", "N", "N", "N", "N", "N", "N", "N", "N", "Ti", "Ti", "Ti", "Ti", "Ti", "Ti", "Ti", "Ti", "Ti", "Ti", "N", "N", "N", "N", "N", "N", "N", "N", "N", "N", "Ti", "Ti", "Ti", "Ti", "Ti", "Ti", "Ti", "Ti", "Ti", "Ti"], "cartesian_positions_angstrom": [[-2.286, 8.933, -17.899], [-6.032, 3.542, -17.898], [0.617, 8.516, -17.884], [3.532, 8.113, -17.885], [-3.558, 10.586, -17.92], [-0.605, 10.198, -17.921], [-5.204, 9.352, -17.876], [-3.115, 3.124, -17.873], [1.855, 6.841, -17.902], [-1.862, 1.479, -17.902], [-3.982, 7.683, -17.89], [-4.335, 4.794, -17.892], [-1.055, 7.236, -17.888], [-7.264, 5.241, -17.889], [0.198, 5.607, -17.854], [-2.703, 6.029, -17.851], [-0.205, 2.712, -17.854], [-5.614, 6.446, -17.852], [-1.456, 4.358, -17.856], [1.45, 3.96, -17.852], [-2.285, 8.939, -15.895], [-6.032, 3.537, -15.896], [0.615, 8.535, -15.851], [3.535, 8.095, -15.85], [1.862, 6.886, -15.829], [-1.868, 1.432, -15.828], [-4.368, 4.74, -15.811], [-3.95, 7.734, -15.811], [-3.506, 10.611, -15.795], [-0.657, 10.176, -15.793], [-5.185, 9.4, -15.732], [-3.136, 3.074, -15.733], [0.203, 5.637, -15.687], [-0.21, 2.681, -15.69], [-1.063, 7.29, -15.723], [-7.254, 5.184, -15.723], [-2.73, 6.024, -15.67], [-5.588, 6.451, -15.676], [-1.468, 4.368, -15.671], [1.462, 3.952, -15.668], [-4.151, 6.235, -13.292], [-5.13, 10.297, -13.102], [-3.179, 2.171, -13.101], [0.664, 6.149, -13.021], [-0.661, 2.166, -13.023], [-4.284, 8.226, -11.873], [-4.024, 4.243, -11.872], [3.923, 8.289, -11.83], [0.23, 8.338, -11.829], [-0.001, 4.157, -11.637], [-6.271, 4.089, -10.684], [-2.041, 8.385, -10.679], [-6.225, 8.168, -10.338], [-2.086, 4.299, -10.333], [2.077, 8.312, -10.236], [-2.077, 10.393, -8.97], [-6.241, 6.053, -8.864], [-2.07, 6.417, -8.863], [2.086, 6.137, -8.786], [-2.086, 2.174, -8.784], [-4.208, 2.09, -7.262], [-4.156, 6.234, -7.262], [-4.104, 10.378, -7.263], [0.016, 2.066, -7.233], [-0.016, 6.246, -7.234], [-4.156, 4.156, -5.901], [-4.156, 8.311, -5.901], [0.0, 0.0, -5.901], [0.0, 4.156, -5.901], [0.0, 8.311, -5.901], [-6.233, 4.156, -4.554], [-6.233, 8.311, -4.554], [2.078, 8.311, -4.554], [-2.078, 4.156, -4.554], [-2.078, 8.311, -4.554], [-2.078, 10.389, -2.951], [-6.233, 6.233, -2.951], [2.078, 6.233, -2.951], [-2.078, 2.078, -2.951], [-2.078, 6.233, -2.951], [-4.156, 2.078, -1.348], [-4.156, 6.233, -1.348], [-4.156, 10.389, -1.348], [0.0, 2.078, -1.348], [0.0, 6.233, -1.348], [-4.156, 4.156, 0.0], [-4.156, 8.311, 0.0], [0.0, 0.0, 0.0], [0.0, 4.156, 0.0], [0.0, 8.311, 0.0], [-6.233, 4.156, 1.348], [-6.233, 8.311, 1.348], [2.078, 8.311, 1.348], [-2.078, 4.156, 1.348], [-2.078, 8.311, 1.348], [-2.078, 10.389, 2.951], [-6.233, 6.233, 2.951], [2.078, 6.233, 2.951], [-2.078, 2.078, 2.951], [-2.078, 6.233, 2.951], [-4.156, 2.078, 4.554], [-4.156, 6.233, 4.554], [-4.156, 10.389, 4.554], [0.0, 2.078, 4.554], [0.0, 6.233, 4.554], [-4.156, 4.156, 5.901], [-4.156, 8.311, 5.901], [0.0, 0.0, 5.901], [0.0, 4.156, 5.901], [0.0, 8.311, 5.901], [-6.221, 4.171, 7.237], [-6.234, 8.311, 7.265], [2.066, 8.296, 7.237], [-2.066, 4.207, 7.266], [-2.09, 8.259, 7.266], [-1.982, 2.086, 8.792], [-2.173, 10.38, 8.791], [-6.053, 6.225, 8.869], [1.897, 6.241, 8.869], [-2.078, 6.233, 8.976], [-0.0, 10.388, 10.248], [0.143, 2.084, 10.345], [-4.299, 10.378, 10.344], [-4.087, 6.195, 10.689], [-0.069, 6.268, 10.689], [4.157, 8.308, 11.649], [-4.132, 3.923, 11.842], [-0.024, 8.54, 11.841], [0.088, 4.024, 11.885], [-4.244, 8.438, 11.885], [2.165, 8.97, 13.035], [-6.321, 3.489, 13.037], [-1.984, 3.177, 13.115], [-2.172, 9.282, 13.115], [2.078, 4.15, 13.312], [-4.366, 10.993, 15.691], [0.204, 1.456, 15.69], [2.288, 5.577, 15.692], [-6.449, 6.874, 15.698], [1.023, 7.243, 15.74], [-5.181, 5.207, 15.741], [2.674, 8.511, 15.703], [-6.835, 3.939, 15.709], [-1.087, 3.122, 15.748], [-3.072, 9.326, 15.747], [-2.298, 4.8, 15.816], [-1.864, 7.649, 15.813], [0.577, 4.356, 15.828], [-4.737, 8.094, 15.831], [-2.728, 1.857, 15.848], [-1.432, 10.593, 15.847], [-0.222, 8.92, 15.872], [-3.94, 3.532, 15.872], [-0.625, 6.018, 15.915], [-3.535, 6.43, 15.914], [0.198, 1.444, 17.876], [-4.358, 11.006, 17.874], [2.284, 5.604, 17.871], [-6.444, 6.847, 17.869], [2.706, 8.504, 17.875], [-6.867, 3.945, 17.873], [1.076, 7.252, 17.905], [0.632, 4.325, 17.911], [-5.241, 5.197, 17.91], [-4.793, 8.126, 17.912], [-2.686, 1.848, 17.922], [-1.039, 3.102, 17.892], [-3.122, 9.347, 17.894], [-1.476, 10.599, 17.921], [-1.882, 7.703, 17.94], [-2.273, 4.748, 17.943], [-0.204, 8.922, 17.908], [-3.956, 3.527, 17.905], [-0.62, 6.019, 17.919], [-3.54, 6.43, 17.917], [-1.458, 10.589, 20.063], [-1.873, 7.68, 20.071], [-2.288, 4.769, 20.07], [-2.702, 1.861, 20.061], [-4.367, 11.003, 20.041], [-4.784, 8.096, 20.055], [-5.202, 5.185, 20.055], [1.04, 7.263, 20.055], [0.623, 4.352, 20.057], [0.206, 1.446, 20.042], [2.282, 5.604, 20.056], [-6.442, 6.848, 20.045], [-6.866, 3.938, 20.038], [-3.122, 9.344, 20.057], [-0.624, 6.016, 20.037], [-1.041, 3.104, 20.051], [2.705, 8.508, 20.049], [-3.538, 6.434, 20.041], [-3.953, 3.527, 20.033], [-0.206, 8.923, 20.036], [-3.12, 9.341, 22.19], [-3.535, 6.433, 22.183], [-3.951, 3.523, 22.188], [-0.211, 8.924, 22.189], [2.284, 5.603, 22.189], [-6.445, 6.849, 22.192], [-6.861, 3.939, 22.19], [-0.624, 6.018, 22.188], [-1.041, 3.107, 22.193], [2.698, 8.509, 22.184], [0.62, 4.357, 22.19], [0.204, 1.445, 22.184], [-4.366, 11.005, 22.186], [-4.782, 8.095, 22.188], [-2.29, 4.77, 22.19], [-2.704, 1.86, 22.189], [1.036, 7.265, 22.19], [-5.198, 5.183, 22.185], [-1.457, 10.588, 22.19], [-1.869, 7.678, 22.193], [-4.78, 8.096, 24.322], [-5.196, 5.186, 24.305], [-1.458, 10.584, 24.323], [-1.872, 7.679, 24.335], [0.621, 4.359, 24.323], [0.204, 1.445, 24.306], [-4.368, 11.002, 24.321], [-2.289, 4.772, 24.315], [-2.704, 1.86, 24.316], [1.035, 7.262, 24.333], [-1.037, 3.112, 24.338], [2.694, 8.509, 24.322], [2.282, 5.599, 24.322], [-6.445, 6.851, 24.337], [-3.954, 3.517, 24.344], [-0.212, 8.921, 24.337], [-0.624, 6.023, 24.34], [-6.86, 3.936, 24.339], [-3.118, 9.343, 24.32], [-3.533, 6.435, 24.33]]}}], "notes_on_the_results": {"notes": ["in cell 2 the two interfaces together are rich in the semiconductor's anions, as the search could choose among a face's endings and add atoms; a real contact with fewer to draw on could have another barrier", "the chemical potentials given are in the middle of the range that the two crystals allow; the search could add or remove atoms at those, as if from a reservoir, and the interface energy includes what that gained; had the two crystals been their only source, with pure elements left over, the same cells would give about 1.6 J/m², or less if those elements reacted in turn"]}, "run_times": ["structure search with the learned potential PET-MAD, 4 runs (125 to 235 atoms): 511 to 1,068 s each on 16 vCPUs (AMD EPYC, Intel Xeon).", "r²SCAN relaxation in our DFT code, 2 runs (184 to 235 atoms): 306 to 581 s each on 16 vCPUs (AMD EPYC).", "r²SCAN single point in our DFT code (184 atoms): 400 s on 60 vCPUs (AMD EPYC).", "r²SCAN single point in our DFT code (235 atoms): 314 s on 60 vCPUs (AMD EPYC)."]}